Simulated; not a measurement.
{"formula": "MgCrF6", "space_group": "R-3", "property": "surface energy and band edges", "of": {"face": "(1 0 -1 1)", "termination": "half a plane of Mg, with F at 0.62 Å beneath it as cut"}, "method": {"name": "r²SCAN+U (U = 1 eV on Cr) on a slab, with HSE06 for the band edges that are marked so", "program": "dft", "known_error": "Magnets with a gap are untested, and on ten faces of other crystals ionisation energies were on average 0.8 eV too low in r²SCAN and 0.4 eV off in HSE06, and up to 1.7 and 1.1 too low. No slab in those tests had a U."}, "notes": ["The slab was started in the crystal's magnetic order, and no other was tried at the face.", "The band edges are the crystal's own, and leave out the face's states in the gap.", "The moments are sizes, for each element's outermost atoms, however deep those lie. Each is within a sphere whose radius is about 0.4 of its atom's shortest bond, so a change in that bond at the face changes the value by that alone.", "The cut leaves half of one plane on each side, and a face that ends in a whole plane can have very different values.", "The cut breaks 12.9 Mg–F (1.98 Å) bonds per nm², for the two new faces together.", "The slab is bare and stoichiometric. A learned potential (PET-OMat) chose its cut and starting positions, from which r²SCAN+U relaxed it, with its middle held. A reconstruction may have been missed.", "The remaining notes are on the crystal's structure and ground state.", "In our tests on five chlorides and bromides, the gap in r²SCAN with a U was up to 1.5 eV too narrow. We have tested no fluoride, whose gap may be several eV too narrow.", "r²SCAN+U can choose the wrong magnetic order, or give one to a crystal that really has none."], "caution": "Some of these results are doubtful; see the notes after them.", "structure": {"cell": {"a": 5.019, "c": 13.201}, "sites": [["Mg", "3a", 0, 0, 0], ["Cr", "3b", 0, 0, 0.5], ["F", "18f", 0.0164, 0.3967, 0.2468]], "relaxed_in": "r²SCAN+U (U = 1 eV on Cr)", "starting_structure": "a measured one from the Crystallography Open Database", "slab": {"atoms": 80, "thickness_A": 20.6, "surface_cell": {"a": 5.27, "b": 8.84, "gamma": 93.2}}}, "values": {"surface_energy_J_per_m2": 0.56, "ionisation_energy_eV": 9.18, "electron_affinity_eV": 8.15, "ionisation_energy_hse06_eV": 10.72, "electron_affinity_hse06_eV": 7.6, "gap_at_face_eV": 0.58, "filled_surface_states_above_valence_top_eV": 0.46, "tensile_surface_stress_averaged_over_directions_N_per_m": -0.7, "outer_atoms_move_out_from_slab_middle_A": {"Mg": -1.53}, "moment_within_spheres_of_topmost_atoms_μB": {"Cr": 1.56}, "their_moment_within_spheres_in_the_crystal_μB": {"Cr": 1.64}}, "ground_state": {"method": "r²SCAN+U", "program": "dft", "energy_above_hull_meV_per_atom": 0, "magnetic_order": "ferromagnetic"}, "notes_on_the_results": {"notes": ["Relaxing forms new Mg–F bonds of 1.95 Å in place of severed ones.", "It moves Mg atoms by up to 1.6 Å, so the values are of a face that has rearranged, and may no longer end as it was cut.", "In HSE06 the crystal and the slab may have their open shells in different states, so its band edges are less sure.", "In the slab's middle, the orbitals that have a U started from the crystal's own filling. Near its faces they went on from a thinner slab's, which had started from that too. The free atoms were slightly shaken. Some or all of the outer Cr ions ended in another filling than the crystal's. The outer ions' other fillings weren't searched, and one may lie lower."]}, "run_times": {"this_property": ["The learned potential PET-OMat, first guess at the structure, which DFT may not use (8 atoms): 9 s on 4 vCPUs (AMD EPYC).", "The learned potential PET-OMat, screening and relaxations of candidate slabs, 3 runs (at most 96 atoms): from 90 s (1 face) to 4.8 min (14 faces) on 16 vCPUs, summing to 8.2 min.", "r²SCAN+U relaxation in a fixed cell, 12 runs (spin-polarised): from 8 s (8 atoms, 112 k-points, 5 steps) to 7.6 min (80 atoms, 15 k-points, cell with vacuum, 6 steps) on 16 vCPUs (AMD EPYC), summing to 27 min.", "r²SCAN+U single point, 2 runs (8 atoms, spin-polarised): 14 s (112 k-points) and 31 s (360 k-points) on 4 vCPUs (AMD EPYC).", "r²SCAN+U single point, 12 runs (spin-polarised): from 9 s (16 atoms, 72 k-points) to 3.6 min (80 atoms, 24 k-points, cell with vacuum) on 16 vCPUs (AMD EPYC), summing to 14 min.", "r²SCAN+U single point with band energies, 3 runs (spin-polarised, cell with vacuum): from 2.5 min (40 atoms, 36 k-points, bands at 38 k-points) to 6.1 min (80 atoms, 24 k-points, bands at 29 k-points) on 16 vCPUs (AMD EPYC), summing to 14 min.", "r²SCAN+U single point with band energies (8 atoms, 4×4×4 k-mesh, bands at 1 k-point, spin-polarised): 8 s on 4 vCPUs (AMD EPYC).", "HSE06 single point with band energies (8 atoms, 4×4×4 k-mesh, bands at 1 k-point, spin-polarised): 12 s on 16 vCPUs (AMD EPYC).", "HSE06 single point, with its SCF unconverged (24 atoms, 16 k-points, spin-polarised, cell with vacuum): 3.5 min on 16 vCPUs (AMD EPYC).", "HSE06 single point, 2 runs (spin-polarised, cell with vacuum): 69 min (24 atoms, 16 k-points) and 86 min (48 atoms, 8 k-points) on 16 vCPUs (AMD EPYC).", "Together these used 59 vCPU-hours.", "These runs were for 3 cuts of its faces together."]}}